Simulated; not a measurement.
{"formula": "Sc3Rh2Ga", "space_group": "P4/mmm", "property": "relaxed structure and formation energy", "method": {"name": "r²SCAN", "program": "dft", "known_error": "On alloys and other crystals with few anions or none in our tests, it missed measured formation enthalpies by 0.05 eV per atom and volumes by 1.5% on average. Its competing phases and elements may have used any of our builds. Put on one zero, their energies agreed within 0.13 meV per atom in nine of ten, but about one magnetic run in fifty ended in another state."}, "notes": ["A learned potential took the relaxation's first steps, and DFT finished it. No distortion of lower symmetry was looked for, except any that an order of spins or orbitals brings, so the crystal may be unstable against one.", "The hull is built from a list of measured and predicted phases of these elements, in the same method. Most of those were relaxed by a learned potential and then loosely by DFT, which in a few left the potential's cell as it was.", "In our tests the cohesive energies of 22 transition metals missed by 0.4 eV per atom on average, and a compound carries its elements' errors in proportion.", "The states at the Fermi level are averaged over about 0.1 eV.", "A label such as Sc1 counts that element's sites, in the structure's order.", "The formation energy is relative to hcp Sc (ferromagnetic in r²SCAN, unlike the real metal; the moments lower that metal by about 40 meV per Sc atom), fcc Rh and α-Ga.", "Our list of phases has no other structure of this formula, so none was compared."], "values": {"formation_energy_eV_per_atom": -0.929, "energy_above_hull_meV_per_atom": 15, "cohesive_energy_eV_per_atom": 5.23, "band_gap_eV": 0.0, "states_at_fermi_level_per_eV_per_atom": 0.4, "unenhanced_sommerfeld_coefficient_mJ_per_K2_per_mol_of_atoms": 0.94, "density_g_per_cm3": 6.58, "volume_Å3_per_atom": 17.27, "magnetic_order": "none", "dimensions_of_bonding": 3, "is_polar": false, "nearest_neighbours_Å": {"Sc–Rh": 2.77, "Sc–Ga": 2.88}, "neighbours": {"Sc1": "8 Rh at 2.81 Å and 6 Sc (2 at 3.17 and 4 at 3.25 Å)", "Sc2": "4 Rh at 2.77 Å, 4 Ga at 2.88 Å and 6 Sc (1 at 3.17, 4 at 3.25 and 1 at 3.48 Å)", "Rh": "8 Sc (4 at 2.77 and 4 at 2.81 Å), 5 Rh (1 at 3.24 and 4 at 3.25 Å) and 1 Ga at 3.29 Å", "Ga": "8 Sc at 2.88 Å, 4 Ga at 3.25 Å and 2 Rh at 3.29 Å"}, "lowest_mixture_of_other_formulas": [{"formula": "ScRh", "space_group": "Pm-3m", "share_of_atoms": 0.667, "formation_energy_eV_per_atom": -1.075, "structure_is_from": "the Materials Project"}, {"formula": "ScGa", "space_group": "Cmcm", "share_of_atoms": 0.333, "formation_energy_eV_per_atom": -0.683, "structure_is_from": "the Materials Project"}], "energy_above_that_mixture_meV_per_atom": 15}, "structure": {"cell": {"a": 3.248, "c": 9.824}, "sites": [["Sc", "1a", 0, 0, 0], ["Sc", "2g", 0, 0, 0.3231], ["Rh", "2h", 0.5, 0.5, 0.1649], ["Ga", "1d", 0.5, 0.5, 0.5]], "relaxed_in": "r²SCAN", "before_relaxation": {"source": "a calculated one from the Alexandria database", "space_group": "P4/mmm", "cell": {"a": 3.268, "c": 9.88}, "sites": [["Sc", "1a", 0, 0, 0], ["Sc", "2g", 0, 0, 0.3217], ["Rh", "2h", 0.5, 0.5, 0.1649], ["Ga", "1d", 0.5, 0.5, 0.5]]}}, "notes_on_the_results": {"notes": ["The relaxed crystal is itself among the listed phases, one from Alexandria.", "No lower state came from starting with parallel spins."]}, "run_times": {"relaxation_and_ground_state": ["The learned potential PET-MAD, first guess at the structure, which DFT may not use (6 atoms): 14 s on 4 vCPUs (AMD EPYC).", "r²SCAN single point, 5 runs (6 atoms): from 7 s (324 k-points, light settings) to 12 s (864 k-points) on 4 vCPUs (AMD EPYC), summing to 51 s.", "r²SCAN relaxation (6 atoms, 384 k-points, 4 steps): 13 s on 4 vCPUs (AMD EPYC).", "r²SCAN relaxation (6 atoms, 864 k-points, 4 steps): 9 s on 16 vCPUs (AMD EPYC).", "r²SCAN single point with band energies (6 atoms, 432 k-points, bands at 205 k-points): 19 s on 4 vCPUs (AMD EPYC).", "Together these used 8.9 vCPU-minutes."]}}